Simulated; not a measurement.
{"formula": "Au3Ga", "space_group": "Imm2", "property": "orbital make-up of the electronic states", "method": {"name": "r²SCAN, with Löwdin's projections of the states", "program": "our DFT code", "known_error": "In our tests on 61 crystals, our DFT code and VASP agreed within 0.05 eV on a centre and 1 point on a share nine times in ten, but another choice of orbitals often changes a share by 10 to 60% of itself, and typically moves a centre by 0.1 eV, or by 0.3 for an early metal's d and 0.7 for a metal's p."}, "notes": ["Our DFT code projects the states on free atoms' orbitals, made orthogonal by Löwdin's method, and our own script averages over energy, so counts and shares are approximate.", "A shell's centre is the mean energy of the middle 80% of its filled states, over all its element's atoms, and its marks are the means around their 10% and 90% points. Its count includes its share of the bonds, so a formally empty shell has one too.", "Energies are from the Fermi level, and states are counted down to −12 eV, or −17 for Ga 4s and Ga 4p. A shell may have gaps between its marks, so its centre is a mean and needn't be a level. Weight in a distant band can pull a mark far out, and the centre too.", "Densities of states are of both spins, and are converged to about 5%, except beside narrow peaks and in dips. Those at the Fermi level are averaged over about 0.1 eV, so beside a steep edge they take in its tail.", "The rest of the states lies in shells that aren't named, such as most elements' outer s, or in no orbital, as between the atoms. Most metals' empty p shells aren't projected on, so their neighbours' counts and shares take in part of that weight.", "These states are calculated without spin–orbit coupling, which would split Au 5d."], "structure": {"cell": {"a": 2.878, "b": 9.061, "c": 5.338}, "sites": [["Au", "2a", 0, 0, 0], ["Au", "4d", 0, 0.2214, 0.4004], ["Ga", "2b", 0, 0.5, 0.0713]], "relaxed_in": "r²SCAN", "starting_structure": "a calculated one from the Alexandria database"}, "values": {"filled_shells": {"Au 5d": {"electrons_per_atom": 9.7, "centre_eV": -4.65, "lower_mark_eV": -6.4, "upper_mark_eV": -2.8}, "Ga 4s": {"electrons_per_atom": 1.3, "centre_eV": -7.13, "lower_mark_eV": -10.1, "upper_mark_eV": -1.5}, "Ga 4p": {"electrons_per_atom": 2.4, "centre_eV": -4.51, "lower_mark_eV": -8.2, "upper_mark_eV": -0.7}}, "states_at_the_fermi_level_per_eV_per_atom": 0.3, "mean_states_per_eV_per_atom_in_ranges_from_the_fermi_level": {"−1.5 to 0 eV": 0.31, "−0.3 to 0 eV": 0.31, "0 to 0.3 eV": 0.29, "0 to 1.5 eV": 0.27}, "shares_at_the_fermi_level_percent": {"Ga 4p": 29, "Au 5d": 25, "Ga 4s": 9, "the rest": 37}, "states_at_the_fermi_level_per_eV_per_atom_of_its_element": {"Au 5d": 0.099, "Ga 4s": 0.11, "Ga 4p": 0.35}}, "ground_state": {"method": "r²SCAN", "program": "our DFT code", "energy_above_hull_meV_per_atom": 57, "magnetic_order": "none"}, "notes_on_the_results": {"notes": ["Within 1.5 eV of the Fermi level the density of states, per eV and atom and averaged over about 0.1 eV, is highest (0.35) at −0.85 eV. Within 1.5 eV of the Fermi level it is lowest (0.25) at +1.45 eV.", "The remaining notes are on the crystal's structure and ground state.", "Another structure of this formula, one from Alexandria in space group Cmcm, lies 34 meV per atom below the crystal."]}, "run_times": {"this_property": ["Our DFT code, r²SCAN single point with density of states (4 atoms, 13×13×13 k-mesh, 24×24×24 k-mesh for the density of states): 27 s on 16 vCPUs (AMD EPYC)."]}}